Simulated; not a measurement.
{"formula": "CeAl2", "space_group": "Fd-3m", "property": "the elastic constants, and the bulk, shear and Young's moduli, in a hybrid", "method": {"name": "small strains in a hybrid, starting from the crystal as relaxed in PBE0", "program": "dft", "run_in": "PBE0", "in_general": "The crystal is strained slightly along each independent direction, in the hybrid that relaxed it and its own magnetic order. Each cell's atoms are relaxed on a coarse k-mesh, and r²SCAN's change of stress on a fine one corrects for that, except in a magnetic or correlated insulator, or where a strain nearly closes r²SCAN's gap. The moduli are Hill's means at 0 K. The DFT code relaxes the crystal and each strained cell's atoms, and gives the stresses. Our own scripts combine them and fit the constants."}, "caution": "Some of these results are doubtful; see the notes after them.", "values": {"bulk_modulus_in_GPa": null, "shear_modulus_in_GPa": null, "Young's_modulus_in_GPa": null}, "structure": {"origin_choice": 2, "cell": {"a": 8.07}, "sites": [["Ce", "8a", 0.125, 0.125, 0.125], ["Al", "16d", 0.5, 0.5, 0.5]], "relaxed_in": "PBE0", "starting_structure": "a measured one from the Crystallography Open Database"}, "notes_on_the_results": {"notes": ["There are no reliable elastic constants in PBE0. A strained cell lies 1.3 meV per atom lower than it would if its stress were linear in the strain, so the stresses give no reliable elastic constants. That can happen where a strain lets an open shell's orbitals or spins settle into another state, or where the crystal is near an instability.", "A linear fit to the stresses all the same gives, in GPa, C₁₁ = 167, C₁₂ = 49.6, C₄₄ = 57.0 (atoms relaxed under strains of about 2%, averaged over magnetic domains). Hill's mean of those gives a bulk modulus of 88.8 GPa and a shear modulus of 57.8 GPa. These numbers may be far off, and don't count as results."]}, "run_times": {"this_calculation": ["r²SCAN relaxation in a fixed cell for the elastic constants, 7 runs (24 atoms, 350 k-points, spin-polarised): from 5.0 min (2 steps) to 11 min (3 steps) on 16 vCPUs, summing to 60 min.", "r²SCAN relaxation in a fixed cell for the elastic constants, with its SCF unconverged, 2 runs (24 atoms, 350 k-points, spin-polarised): 22 to 35 min each on 16 vCPUs (Intel Xeon).", "PBE0 relaxation in a fixed cell for the elastic constants, 7 runs (24 atoms, 8 k-points, spin-polarised): from 5.0 min (3 steps) to 30 min (6 steps) on 16 vCPUs, summing to 2.0 h.", "r²SCAN single point for the elastic constants, 16 runs (24 atoms, spin-polarised): from 56 s (8 k-points) to 4.9 min (18 k-points) on 4 vCPUs, summing to 47 min.", "r²SCAN single point for the elastic constants, 10 runs (24 atoms, 350 k-points, spin-polarised): 3.3 to 7.4 min each on 16 vCPUs (Intel Xeon), summing to 54 min.", "PBE0 single point for the elastic constants, 2 runs (24 atoms, 18 k-points, spin-polarised): 10 to 14 min each on 32 vCPUs (Intel Xeon).", "PBE0 single point for the elastic constants, 4 runs (24 atoms, 18 k-points, spin-polarised): 9.8 to 16 min each on 16 vCPUs, summing to 51 min.", "Together these used 108 vCPU-hours."]}}